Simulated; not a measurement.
{"formula": "CsTlPb2Cl6", "space_group": "Amm2", "property": "Bader charges", "method": {"name": "r²SCAN+rVV10, with Bader's analysis of the density", "program": "our DFT code", "known_error": "In our tests on over 100 crystals, our DFT code's and VASP's mean charges of an element differed by 0.01 e in the median, and by about 0.3 e at most, in perchlorates, where our DFT code's match a calculation with all the electrons."}, "notes": ["A Bader charge is not an oxidation state: in a salt it's usually smaller, and in an alloy it also counts how the atoms share the space.", "Our own script averages the atoms' charges, and gives any maximum of the density on a bond between two like atoms of a non-metal or metalloid to those atoms.", "The values leave out spin–orbit coupling.", "The remaining notes are on the crystal's structure and ground state.", "Without spin–orbit coupling, the gap in r²SCAN+rVV10 of a halide of Tl or Pb is typically about 10% too narrow.", "With spin–orbit coupling a gap in r²SCAN+rVV10 is usually too narrow, so it needn't be nearer the real one than the gap without."], "caution": "The crystal's structure or ground state is in some doubt; see the notes after the results.", "structure": {"cell": {"a": 5.67, "b": 10.913, "c": 10.903}, "sites": [["Cs", "2a", 0, 0, 0], ["Tl", "2a", 0, 0, 0.4397], ["Pb", "4e", 0.5, 0.2436, 0.727], ["Cl", "2b", 0.5, 0, 0.2895], ["Cl", "2b", 0.5, 0, 0.6338], ["Cl", "4d", 0, 0.2277, 0.2496], ["Cl", "4e", 0.5, 0.1795, 0.979]], "relaxed_in": "r²SCAN+rVV10", "starting_structure": "a calculated one, made by putting other elements into a structure from the Materials Project or the Crystallography Open Database and relaxing it with the learned potential PET-OMat"}, "values": {"mean_charges_e": {"Cs": 0.88, "Tl": 0.79, "Pb": 1.33, "Cl": -0.72}, "mean_basin_volumes_Å3": {"Cs": 39.4, "Tl": 37.1, "Pb": 23.8, "Cl": 34.5}}, "ground_state": {"method": "r²SCAN+rVV10", "program": "our DFT code", "energy_above_hull_meV_per_atom": 53, "magnetic_order": "none"}, "notes_on_the_results": {"notes": ["The remaining notes are on the crystal's structure and ground state.", "The crystal's relaxation moved far from the starting structure."]}, "run_times": {"this_property": ["Our DFT code, r²SCAN+rVV10 single point with Bader charges (10 atoms, 128 k-points): 41 s on 4 vCPUs (Intel Xeon)."]}}